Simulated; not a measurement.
{"formula": "YTe2", "space_group": "P4/nmm", "property": "electric field gradients and quadrupole couplings", "method": {"name": "r²SCAN+rVV10", "program": "dft", "known_error": "In our tests on 74 crystals, 83 quadrupole couplings of various elements lay typically 10% from the measured ones, and within 25% four times in five, though small ones can be far off."}, "notes": ["The gradients are for atoms at rest. Vzz is the tensor's principal value of largest size. A site's number counts its element's sites in the structure's order.", "Spin–orbit coupling is left out, which can move the gradients at and beside Te. In our tests it moved some heavy elements' by next to nothing, and Bi's in Bi₂Se₃ by over half.", "The remaining notes are on the crystal's structure and ground state.", "A real form can lie above another if it is made at high pressure or temperature. DFT can also misrank two forms, as r²SCAN puts rutile above anatase, and hcp Co above bcc."], "caution": "Some of these results are doubtful; see the notes after them.", "values": {"sites": {"Y": {"Vzz_1e21_V_per_m2": -2.87, "asymmetry": 0.0}, "Te1": {"Vzz_1e21_V_per_m2": -29.0, "asymmetry": 0.0, "Vzz_axis": "along c"}, "Te2": {"Vzz_1e21_V_per_m2": -8.94, "asymmetry": 0.0, "Vzz_axis": "along c (towards a neighbouring Y)"}}}, "structure": {"origin_choice": 2, "cell": {"a": 4.429, "c": 8.847}, "sites": [["Y", "2c", 0.25, 0.25, 0.271], ["Te", "2a", 0.75, 0.25, 0], ["Te", "2c", 0.25, 0.25, 0.6286]], "relaxed_in": "r²SCAN+rVV10", "starting_structure": "a calculated one from the Materials Project"}, "ground_state": {"method": "r²SCAN+rVV10", "program": "dft", "energy_above_hull_meV_per_atom": 40, "magnetic_order": "none"}, "notes_on_the_results": {"notes": ["By Löwdin's projections, Te1's p orbital along the axis of Vzz holds 1.57 electrons, and the two across it 1.33 each on average; Te2's p orbital along the axis of Vzz holds 1.59 electrons, and the two across it 1.54 each on average. These counts move charge from anions to cations, so they compare only between sites with like neighbours, and to about 0.03 electron. In our tests such counts followed large changes of a gradient, but not always those of about 10%.", "At Y, a coarser mesh of k-points may change the gradient by up to a quarter, or by 0.04 × 10²¹ V/m² where it is small.", "The remaining notes are on the crystal's structure and ground state.", "Another structure of this formula, one from Alexandria in space group Immm, lies 19 meV per atom below the crystal."]}, "run_times": {"this_property": ["r²SCAN+rVV10 single point with electric field gradients (6 atoms, 2,366 k-points): 9 s on 16 vCPUs (AMD EPYC).", "r²SCAN+rVV10 single point with electric field gradients (6 atoms, 1,000 k-points): 9 s on 4 vCPUs (AMD EPYC).", "r²SCAN+rVV10 single point (6 atoms, 512 k-points): 10 s on 4 vCPUs (AMD EPYC).", "Together these used 3.7 vCPU-minutes."]}}